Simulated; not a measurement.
{"material": "amorphous Si₄₈C₂₄B₁₇N₁₁ at 2.721 g/cm³", "nominal_atomic_percent": {"B": 17.0, "C": 24.0, "N": 11.0, "Si": 48.0}, "how_its_cells_were_made": "Learned potentials (NEPs) cooled 6 melts of about 100 atoms (starting temperature 3600 to 4000 K) at 7.8 to 33 K/ps, at the stated density. Of several coolings of each, the amorphous one of lowest energy was annealed by the learned potential PET-MAD. The amorphous ones were 6 from NEP89. VASP, in r²SCAN+rVV10 without spin, then relaxed each glass's atoms at 0 K. Springs hindered gas molecules from forming while it was hot. The density is an input. So fast a quench leaves far more dangling bonds than a real film has, and the composition may really crystallise or unmix.", "cell": "Number 2 of 6. One cell's values scatter about the glass's.", "atoms_in_the_cell": {"B": 17, "C": 24, "N": 11, "Si": 48}, "structure": {"method": "A learned potential's quench, last relaxed in r²SCAN+rVV10 by our DFT code.", "cubic_cell_side_angstrom": 10.641, "positions_angstrom": {"B": [[8.79, 9.07, 8.89], [6.79, 1.44, 6.32], [2.46, 1.36, 7.76], [2.73, 1.3, 0.54], [8.16, 5.55, 3.04], [4.92, 0.22, 10.08], [0.81, 5.69, 0.09], [5.62, 9.41, 3.05], [10.39, 9.22, 8.2], [3.56, 7.0, 4.69], [5.01, 5.04, 4.77], [4.6, 2.5, 2.9], [5.04, 0.56, 2.49], [9.04, 10.35, 5.15], [0.93, 10.57, 1.84], [1.89, 2.4, 2.92], [1.65, 2.65, 4.67]], "C": [[5.97, 0.02, 3.8], [5.49, 9.44, 10.47], [5.64, 1.41, 9.28], [8.5, 8.69, 10.48], [5.36, 1.93, 6.11], [7.56, 2.36, 3.5], [5.1, 6.66, 4.44], [2.53, 6.59, 3.57], [7.51, 9.86, 8.21], [2.02, 1.07, 1.93], [3.02, 2.75, 10.55], [5.41, 1.79, 1.58], [4.21, 9.77, 2.42], [1.3, 8.89, 8.76], [2.72, 7.75, 5.94], [7.88, 2.14, 7.22], [9.14, 6.54, 2.27], [3.33, 0.11, 10.38], [6.7, 8.34, 2.46], [3.25, 3.38, 2.78], [3.21, 0.05, 4.98], [4.32, 9.88, 7.73], [6.83, 5.13, 2.41], [1.92, 4.05, 5.37]], "N": [[4.49, 6.46, 1.41], [2.48, 8.16, 0.79], [0.14, 6.98, 0.01], [7.9, 3.03, 0.67], [0.96, 9.9, 3.12], [0.25, 9.97, 0.67], [9.04, 1.12, 9.8], [7.9, 0.15, 1.34], [1.99, 5.47, 0.92], [8.05, 5.76, 10.34], [5.59, 4.26, 10.59]], "Si": [[1.24, 7.34, 4.77], [0.17, 4.18, 9.46], [3.83, 9.29, 0.7], [2.8, 6.78, 1.77], [0.28, 5.76, 7.69], [9.26, 10.37, 0.24], [7.26, 1.75, 1.72], [9.08, 7.01, 0.42], [9.26, 2.8, 4.07], [1.02, 8.52, 10.58], [7.16, 4.59, 0.66], [7.04, 9.27, 0.84], [5.77, 6.67, 2.64], [8.65, 4.89, 5.1], [0.02, 3.09, 2.13], [8.47, 8.01, 3.24], [6.0, 7.75, 5.76], [7.43, 3.99, 7.15], [3.74, 6.07, 8.44], [5.82, 6.91, 7.95], [2.66, 10.42, 3.23], [7.52, 0.72, 4.38], [7.79, 5.87, 8.59], [2.03, 7.42, 7.78], [4.47, 5.54, 10.59], [7.41, 9.88, 6.34], [10.38, 9.13, 4.06], [2.98, 4.17, 7.15], [6.11, 3.73, 3.55], [0.42, 5.25, 5.43], [9.43, 2.65, 10.61], [9.45, 1.7, 6.2], [8.28, 7.21, 5.46], [3.82, 9.28, 6.06], [4.51, 1.16, 7.69], [3.12, 4.72, 4.08], [5.79, 9.09, 8.66], [4.67, 1.16, 4.56], [10.58, 10.37, 6.53], [1.86, 0.99, 5.92], [7.56, 1.07, 8.77], [2.07, 2.91, 8.9], [2.38, 3.8, 1.27], [5.18, 3.83, 6.41], [10.33, 5.31, 2.99], [2.64, 10.29, 8.7], [9.32, 7.4, 7.55], [4.94, 2.6, 10.58]]}}, "density": {"method": "It's an input.", "g_per_cm3": 2.72}, "pressure": {"method": "The static pressure at that density, in r²SCAN+rVV10 by our DFT code.", "known_error": "It was within 1.5 GPa of VASP's in 19 films. It depends on the quench, and isn't a prediction of a deposited film's stress.", "gpa": -2.2}, "thermal_conductivity": {"method": "Calculated by the harmonic theory of Allen and Feldman, in r²SCAN+rVV10 without spin, by our plane-wave PAW DFT code. That relaxed the cell's atoms again at its volume, to 0.003 eV/Å, and found its force constants by perturbation theory, at 500 eV and the k-point (¼, ¼, ¼). They were interpolated to 4×4×4 wavevectors. The long-ranged forces of the Born charges are left out in this cell, where the filled and empty levels at that k-point, which may be a defect's, lie within 0.5 eV, and the levels there are smeared by 0.05 eV. A mode's diffusivity sums its couplings to the others by the heat flux, and we gave that sum's delta function a Gaussian's standard deviation of 1.6 meV, which is four spacings of the lower half of the modes. The modes have Bose–Einstein statistics, and the structure is frozen at every temperature. Anharmonicity, the long free paths of sound waves, any electrons' heat and a film's interfaces are left out.", "known_error": "It failed its check, and can read far too low. For 17 films of silicon nitride, silicon and carbon at room temperature, it gave a median 0.7 of the measured value, and 0.4 to 1.0 for eight in ten. It told them apart no better than one constant does. Hydrogenated silicon came out at a third of the measured value, and a bulk diamond-like carbon at under a tenth. Three carbon films read 0.8 to 1.5 at room temperature, and 0.4 to 0.9 at 100 K.", "cautions": ["Some of these results are doubtful; see the notes after them."], "at_300_k_w_per_m_k": 1.06, "along_x_y_and_z_at_300_k_w_per_m_k": [1.05, 1.06, 1.08], "by_temperature_w_per_m_k": {"100 K": 0.459, "150 K": 0.705, "200 K": 0.874, "250 K": 0.987, "300 K": 1.06, "400 K": 1.16, "500 K": 1.21, "600 K": 1.24}, "notes_on_the_results": {"cautions": ["In this cell, halving or doubling the Gaussian changes the value at 100 K by 18%."]}}, "run_times": ["r²SCAN+rVV10 relaxation, perturbation theory and Allen–Feldman sums in our DFT code (100 atoms): 497 s on 16 vCPUs (AMD EPYC)."]}